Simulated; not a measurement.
{"formula": "Ca3La2Si4", "space_group": "P2_1/c", "property": "surface energy and band edges", "of": {"face": "(1 0 0)", "termination": "Si, with La at 0.97 Å beneath it as cut"}, "method": {"name": "r²SCAN on a slab, with HSE06 for the band edges that are marked so", "program": "dft", "known_error": "In our tests on ten faces, ionisation energies were on average 0.4 eV off in HSE06 and 0.8 in r²SCAN, and up to 1.1 and 1.7 too low (MgO), and seven faces' affinities 0.3 and 0.4 eV off on average, and up to 0.9 and 1.2; the surface energy is untested."}, "notes": ["The band edges given are the crystal's own.", "Broken Si–Si bonds may be left dangling, and a face that rebonds can have a far lower energy and other band edges.", "The surface stress is rough: in our test on one face of a metal, it went from 0.8 to 1.9 N/m with the mesh and the thickness.", "The cut breaks 6.6 Ca–Si (2.99 Å), 6.6 La–Si (3.24 Å) and 3.3 Si–Si (2.45 Å) bonds per nm², besides 6.6 La–Si (3.94 Å) contacts, for the two new faces together.", "The slab is bare and stoichiometric. A learned potential (PET-OMat) chose its cut and starting positions, from which r²SCAN relaxed it, with its middle held. A reconstruction may have been missed."], "caution": "Some of these results are doubtful; see the notes after them.", "values": {"surface_energy_J_per_m2": 1.21, "ionisation_energy_eV": 4.49, "electron_affinity_eV": 4.25, "ionisation_energy_hse06_eV": 4.55, "electron_affinity_hse06_eV": 4.22, "work_function_eV": 4.42, "gap_at_face_eV": 0.0, "tensile_surface_stress_averaged_over_directions_N_per_m": -0.4, "outer_atoms_move_out_from_slab_middle_A": {"Si": -0.26}}, "structure": {"cell": {"a": 8.017, "b": 8.001, "c": 7.623, "beta": 105.13}, "sites": [["Ca", "2a", 0, 0, 0], ["Ca", "4e", 0.257, 0.1812, 0.7481], ["La", "4e", 0.2985, 0.6876, 0.9084], ["Si", "4e", 0.0098, 0.6088, 0.114], ["Si", "4e", 0.4238, 0.0248, 0.1175]], "relaxed_in": "r²SCAN", "starting_structure": "a calculated one from the Alexandria database", "slab": {"atoms": 54, "thickness_A": 23.2, "surface_cell": {"a": 7.62, "b": 8.0, "gamma": 90.0}}}, "ground_state": {"method": "r²SCAN", "program": "dft", "energy_above_hull_meV_per_atom": 6, "magnetic_order": "none"}, "notes_on_the_results": {"notes": ["The face has states of its own at the Fermi level. Moments or a larger reconstruction could open a gap and lower the energy.", "HSE06 was run on a mesh that is coarse for a slab with no gap, so its band edges are less sure.", "The remaining notes are on the crystal's structure and ground state.", "The crystal lies 6 meV per atom above another structure of this formula, one built by analogy with a form of Pr₂Sc₃Si₄, in space group Pnma.", "In r²SCAN, a gap as narrow as this crystal's is often half the real one, or less."]}, "run_times": {"this_property": ["The learned potential PET-OMat, first guess at the structure, which DFT may not use (18 atoms): 7 s on 4 vCPUs (AMD EPYC).", "The learned potential PET-OMat, screening and relaxations of candidate slabs, 3 runs (at most 128 atoms): from 51 s (1 face) to 6.3 min (15 faces) on 16 vCPUs (AMD EPYC), summing to 8.2 min.", "r²SCAN single point, 21 runs: from 8 s (18 atoms, 80 k-points) to 14 min (180 atoms, 20 k-points, cell with vacuum) on 16 vCPUs (Intel Xeon), summing to 63 min.", "r²SCAN single point, 2 runs: 42 s (18 atoms, 63 k-points) and 45 s (36 atoms, 6 k-points, cell with vacuum) on 4 vCPUs (Intel Xeon).", "r²SCAN relaxation in a fixed cell, 12 runs (cell with vacuum): from 20 s (36 atoms, 9 k-points, 5 steps) to 9.7 min (90 atoms, 16 k-points, 5 steps) on 16 vCPUs (Intel Xeon), summing to 34 min.", "r²SCAN relaxation in a fixed cell (180 atoms, 12 k-points, cell with vacuum, 5 steps): 8.0 min on 32 vCPUs (Intel Xeon).", "HSE06 single point with band energies, 3 runs (18 atoms, 36 k-points): from 35 s (bands at 7 k-points) to 63 s (bands at 17 k-points) on 32 vCPUs (Intel Xeon), summing to 2.4 min.", "r²SCAN single point with band energies, 2 runs (18 atoms, bands at 1 k-point): 23 s (36 k-points) and 23 s (40 k-points) on 4 vCPUs (Intel Xeon).", "r²SCAN single point with band energies, 3 runs (cell with vacuum): from 2.1 min (54 atoms, 16 k-points, bands at 20 k-points) to 23 min (180 atoms, 20 k-points, bands at 14 k-points) on 16 vCPUs (Intel Xeon), summing to 32 min.", "HSE06 single point, 5 runs (cell with vacuum): from 1.8 min (36 atoms, 6 k-points) to 17 min (108 atoms, 4 k-points) on 16 vCPUs (Intel Xeon), summing to 32 min.", "Together these used 51 vCPU-hours.", "These runs were for 5 cuts of its faces together."]}}